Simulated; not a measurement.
{"series": "Interstitial H at the dislocations of ZnTe", "what_changes": "the dislocation", "about": "These values are gathered from the members' own records, and the series may have further members that aren't given here. A pair of members is compared in the methods that have both. The methods disagree on it if two put it in opposite orders, each by more than any stated margin, and it's otherwise too close to tell if one is within that margin. Signs are counted likewise. A percentage is null where the mean size is within the margin. Agreement between methods doesn't show that they're right.", "quantities": [{"quantity": "the binding energy at the best place found, with the Fermi level at mid-gap unless a note says otherwise, in eV (positive for attraction)", "methods_and_checks": ["Plane-wave PAW DFT, on periodic arrays of dislocations 1 to 4 nm apart. r²SCAN relaxed the structures, and the other methods are single points. This kind of calculation missed its small check against measurements. In Si, r²SCAN binds neutral O 44% and neutral B 90% more strongly than measured, and neutral Au 53% more weakly, though measurements average over sites. A weaker check of sites, mostly against images of nitride alloys, passed with 9 of 10: in eight cases in GaN, AlN and diamond (four from one experiment) r²SCAN puts the solute on the observed side of the core, as its size alone would, and in GaN it picks the dislocation that gathers more Al, but not the one that gathers more Mg. Binding energies in other hosts, and the charge levels, are unchecked."], "members": [{"member": "30° Shockley partial (Te core)", "note": "Its charge is +1 at the core and +1 in the perfect crystal. Its record lists doubts.", "r²SCAN": 1.39, "HSE06": 1.46, "dielectric-dependent r²SCAN hybrid": 1.46}, {"member": "30° Shockley partial (Zn core)", "note": "Its charge is −1 at the core and +1 in the perfect crystal. Its record lists doubts.", "r²SCAN": 2.14, "HSE06": 1.96, "dielectric-dependent r²SCAN hybrid": 2.17}, {"member": "perfect screw dislocation (glide set)", "note": "Its charge is −1 at the core and +1 in the perfect crystal.", "r²SCAN": 1.69, "HSE06": 1.45, "dielectric-dependent r²SCAN hybrid": 1.69}], "agreement": {"margin": 0.03, "all methods": {"on_each_member's_sign": {"agree": 3, "disagree": 0}, "on_each_pair's_order": {"agree": 2, "disagree": 0, "too_close_to_tell": 1}}, "HSE06 against r²SCAN": {"on_each_member's_sign": {"agree": 3, "disagree": 0}, "on_each_pair's_order": {"agree": 2, "disagree": 0, "too_close_to_tell": 1}, "mean_difference": -0.117, "mean_absolute_difference_as_percent_of_the_mean_size": 9.4, "mean_absolute_difference_in_changes_between_members_as_percent_of_their_mean_size": 41.3}, "dielectric-dependent r²SCAN hybrid against r²SCAN": {"on_each_member's_sign": {"agree": 3, "disagree": 0}, "on_each_pair's_order": {"agree": 3, "disagree": 0}, "mean_difference": 0.0333, "mean_absolute_difference_as_percent_of_the_mean_size": 1.9, "mean_absolute_difference_in_changes_between_members_as_percent_of_their_mean_size": 9.3}}}]}